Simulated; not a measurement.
{"formula": "Ti8Sb", "space_group": "I4/mmm", "property": "optical response and colour of a metal", "method": {"name": "r²SCAN", "program": "dft", "known_error": "In our tests on 21 metals, its reflectance near 633 nm missed the measured one by 4 percentage points in the median, but by 19 to 28 in copper, TiN and AuAl₂, and in an earlier test by 38 in VN."}, "notes": ["The spectrum is that of independent particles, without local fields or spin–orbit coupling. The free electrons' damping isn't calculated, but taken as 0.1 eV. The transitions between bands are smeared by 0.1 eV, and their lifetimes, which would smooth peaks and dips, are left out.", "A reflectance is a flat surface's at normal incidence, and the colour is that of its mirror reflection in daylight. They and ε are means over polarisations. The film is free-standing and has that mean ε, and the sunlight is AM1.5G. The sphere is far smaller than the wavelength, and a value for a range is a mean over photon energy. The dip is the lowest clear local minimum from 390 to 750 nm, and its place is only rough.", "The lowest plasmon is taken as the first energy at which ε₁ rises through zero with an ε₂ under 2, or under 5 if that zero is sharp. The strongest peak of energy loss can lie far higher. Over 8 eV ε₁ often grazes zero, so the plasmon can be many eV wide, and another zero could have counted. Its energy hasn't been tested against measurement."], "values": {"unscreened_plasma_energy_of_free_electrons_eV": 2.57, "least_unscreened_plasma_energy_over_polarisations_eV": 2.5, "polarisation_of_plasmon_and_onset": "none, as they are those of the mean ε", "lowest_plasmon_eV": 17.19, "interband_onset_eV": null, "reflectance_percent": {"450 nm": 51, "550 nm": 49, "633 nm": 56, "650 nm": 57}, "permittivity_at_633_nm": {"ε1": -2.9, "ε2": 19}, "dip_in_reflectance": {"wavelength_nm": 530, "reflectance_percent": 48}, "interband_ε2": {"0.5 eV": 66, "0.75 eV": 58, "1 eV": 47, "1.25 eV": 35, "1.5 eV": 31, "2 eV": 18, "3 eV": 17, "5 eV": 5.9}, "plasmonic_quality_−ε1/ε2_at_633_nm": 0.15, "colour_CIELAB": {"L*": 76, "a*": 5, "b*": 0, "C*": 5}, "sunlight_absorbed_by_an_opaque_piece_percent": 41, "daylight_through_a_10_nm_film_percent": 26, "width_of_hyperbolic_range_eV": 0.0, "absorption_of_a_small_sphere_in_water_um2_per_um3": {"400 to 700 nm": 14, "700 to 1350 nm": 4.4}, "mean_interband_ε2_from_800_to_2500_nm": 47}, "structure": {"cell": {"a": 9.046, "c": 3.874}, "sites": [["Ti", "8h", 0.3277, 0.3277, 0], ["Ti", "8i", 0.3385, 0, 0], ["Sb", "2a", 0, 0, 0]], "relaxed_in": "r²SCAN", "starting_structure": "a calculated one from the Alexandria database"}, "ground_state": {"method": "r²SCAN", "program": "dft", "energy_above_hull_meV_per_atom": 45, "magnetic_order": "none"}, "notes_on_the_results": {"notes": ["The free electrons' plasma energy is 2.57 eV (2.6 across c and 2.5 along c). The mean ε₁ first rises through zero at 0.43 eV, but with an ε₂ of 74 that is too damped to count as a plasmon. The lowest zero that is sharp, or has little loss, is the plasmon at 17.19 eV.", "The mean ε₂ of the transitions between bands is already over 1 at 0.3 eV, the lowest energy that is looked at, so no onset is given. A clear window, in which it stays under 1 just above the plasmon, is looked for only where the plasmon lies under 5 eV.", "At 633 nm, by axis, ε is −5.8 + 19i across c and 3.1 + 18i along c. Depending on the polarisation, it reflects 60% across c and 49% along c, a contrast of 10 points by the unrounded values.", "The absorption of a small sphere of it in water has no strong, clear peak between 0.5 and 5 eV, but rises to 90 μm² per μm³ by 5 eV. The sphere's plasmon needs ε₁ near −3.5 and a small ε₂.", "From 2.58 eV to 3.00 eV, ε₁ is negative for one polarisation and positive for another, and that is the widest of several such stretches. But to count as hyperbolic it has to be larger in size than ε₂ in both, and no such range is 0.05 eV wide. Within that stretch it comes nearest at 2.64 eV, where ε is −0.54 + 18i across c and 5.6 + 19i along c."]}, "run_times": {"this_property": ["r²SCAN single point with independent-particle optics (9 atoms, 375 k-points, 144 bands, k·p interpolation between the k-points): 74 s on 4 vCPUs (AMD EPYC)."]}}